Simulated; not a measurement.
{"formula": "CaTaBO5", "space_group": "C2/c", "property": "spin–orbit splittings at the band edges", "method": {"name": "r²SCAN with spin–orbit coupling", "program": "dft", "known_error": "In our tests on 11 semiconductors with no atom heavier than tellurium, r²SCAN's split-off energies were typically 5% under the measured ones (in Carrier and Wei, arXiv:cond-mat/0403409), while its gaps are usually too narrow, and its spin splittings have had only one test against measurement (Sakano et al., arXiv:1205.3005)."}, "notes": ["The bands, and so the gap, were made self-consistent with spin–orbit coupling, with no atom moved.", "The crystal has an inversion, which with time reversal keeps every level twofold, so no band's spins are split.", "Coordinates of k are in the reciprocal axes of the conventional cell.", "The remaining notes are on the crystal's structure and ground state.", "In a wide-gap oxide of Ti, V, Nb, Ta, Mo or W, the gap in r²SCAN is typically 0 to 15% below the measured edge of absorption, by our tests."], "structure": {"cell": {"a": 6.432, "b": 8.408, "c": 7.173, "beta": 114.37}, "sites": [["Ca", "4e", 0, 0.3428, 0.25], ["Ta", "4a", 0, 0, 0], ["B", "4e", 0, 0.6833, 0.25], ["O", "4e", 0, 0.0818, 0.25], ["O", "8f", 0.0958, 0.2146, 0.6321], ["O", "8f", 0.1786, 0.4246, 0.8969]], "relaxed_in": "r²SCAN", "starting_structure": "a calculated one from the Alexandria database"}, "values": {"r²SCAN_gap_without_the_coupling_eV": 3.82, "r²SCAN_gap_with_the_coupling_eV": 3.79, "valence_top_at": "near k = (0.28, 0, −0.08)", "conduction_bottom_at": "Γ", "valence_spin_splitting_meV": 0, "valence_spin_splitting_coefficient_α_eV_Å": 0, "conduction_spin_splitting_meV": 0, "conduction_spin_splitting_coefficient_α_eV_Å": 0}, "ground_state": {"method": "r²SCAN", "program": "dft", "energy_above_hull_meV_per_atom": 89, "magnetic_order": "none"}, "notes_on_the_results": {"notes": ["Without the coupling, neither edge is a threefold level that lies clear of the other bands, so no split-off energy is given."]}, "run_times": {"this_property": ["r²SCAN+SOC single point with band energies (16 atoms, 48 k-points, with a search for the band edges over many further k-points): 12 s on 16 vCPUs (AMD EPYC)."]}}